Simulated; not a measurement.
{"series": "Exchange of OiPr in M(OiPr)3 with NH3, in the gas", "what_changes": "the central atom, M", "about": "These values are gathered from the members' own records, and the series may have further members that aren't given here. A pair of members is compared in the methods that have both. The methods disagree on it if two put it in opposite orders, each by more than any stated margin, and it's otherwise too close to tell if one is within that margin. Signs are counted likewise. A percentage is null where the mean size is within the margin. Agreement between methods doesn't show that they're right.", "quantities": [{"quantity": "the reaction's enthalpy at 298 K, in kJ/mol", "methods_and_checks": ["Single points, in Gaussian bases, on PBE0-D3(BJ) structures, with shared vibrational and spin–orbit terms. CCSD(T) is in a triple-zeta basis, with MP2's correction to quadruple zeta. A member may never have been made. The check that follows covers only the members that are marked as within it. On 30 measured exchange enthalpies (nearly all the mean, per ligand, of replacing all of a centre's halides, methyls or hydrides with HF or water), ωB97M-V is off by a mean of 5 kJ/mol (11%), and passes the marks that were set beforehand."], "members": [{"member": "Sc(OiPr)3", "ωB97M-V": 73.0, "PBE0-D3(BJ)": 73.7, "r²SCAN-D4": 76.3, "ωB97M(2)": 77.8, "CCSD(T)": 78.9}, {"member": "Y(OiPr)3", "ωB97M-V": 79.6, "PBE0-D3(BJ)": 78.7, "r²SCAN-D4": 81.1, "ωB97M(2)": 82.4, "CCSD(T)": 82.2}, {"member": "La(OiPr)3", "ωB97M-V": 88.0, "PBE0-D3(BJ)": 88.7, "r²SCAN-D4": 91.6, "ωB97M(2)": 90.6, "CCSD(T)": 89.5}, {"member": "B(OiPr)3", "ωB97M-V": 41.2, "PBE0-D3(BJ)": 36.1, "r²SCAN-D4": 40.9, "ωB97M(2)": 41.7, "CCSD(T)": 43.9}, {"member": "Al(OiPr)3", "ωB97M-V": 47.8, "PBE0-D3(BJ)": 45.6, "r²SCAN-D4": 49.0, "ωB97M(2)": 47.5, "CCSD(T)": 48.5}, {"member": "In(OiPr)3", "ωB97M-V": 25.3, "PBE0-D3(BJ)": 23.6, "r²SCAN-D4": 31.2, "ωB97M(2)": 28.5, "CCSD(T)": 27.2}, {"member": "P(OiPr)3", "ωB97M-V": 43.1, "PBE0-D3(BJ)": 38.7, "r²SCAN-D4": 43.5, "ωB97M(2)": 44.7, "CCSD(T)": 45.4}, {"member": "As(OiPr)3", "ωB97M-V": 31.8, "PBE0-D3(BJ)": 28.3, "r²SCAN-D4": 33.1, "ωB97M(2)": 34.4, "CCSD(T)": 33.1}, {"member": "Sb(OiPr)3", "ωB97M-V": 35.9, "PBE0-D3(BJ)": 32.4, "r²SCAN-D4": 36.1, "ωB97M(2)": 38.0, "CCSD(T)": 37.4}, {"member": "Bi(OiPr)3", "ωB97M-V": 39.8, "PBE0-D3(BJ)": 35.0, "r²SCAN-D4": 39.0, "ωB97M(2)": 41.5, "CCSD(T)": 40.3}], "agreement": {"margin": 4.0, "all methods": {"on_each_member's_sign": {"agree": 10, "disagree": 0}, "on_each_pair's_order": {"agree": 36, "disagree": 0, "too_close_to_tell": 9}}, "PBE0-D3(BJ) against ωB97M-V": {"on_each_member's_sign": {"agree": 10, "disagree": 0}, "on_each_pair's_order": {"agree": 40, "disagree": 0, "too_close_to_tell": 5}, "mean_difference": -2.47, "mean_absolute_difference_as_percent_of_the_mean_size": 5.4, "mean_absolute_difference_in_changes_between_members_as_percent_of_their_mean_size": 10.3}, "r²SCAN-D4 against ωB97M-V": {"on_each_member's_sign": {"agree": 10, "disagree": 0}, "on_each_pair's_order": {"agree": 39, "disagree": 0, "too_close_to_tell": 6}, "mean_difference": 1.63, "mean_absolute_difference_as_percent_of_the_mean_size": 3.7, "mean_absolute_difference_in_changes_between_members_as_percent_of_their_mean_size": 9.6}, "ωB97M(2) against ωB97M-V": {"on_each_member's_sign": {"agree": 10, "disagree": 0}, "on_each_pair's_order": {"agree": 38, "disagree": 0, "too_close_to_tell": 7}, "mean_difference": 2.16, "mean_absolute_difference_as_percent_of_the_mean_size": 4.4, "mean_absolute_difference_in_changes_between_members_as_percent_of_their_mean_size": 6.7}, "CCSD(T) against ωB97M-V": {"on_each_member's_sign": {"agree": 10, "disagree": 0}, "on_each_pair's_order": {"agree": 39, "disagree": 0, "too_close_to_tell": 6}, "mean_difference": 2.09, "mean_absolute_difference_as_percent_of_the_mean_size": 4.1, "mean_absolute_difference_in_changes_between_members_as_percent_of_their_mean_size": 6.5}}}, {"quantity": "the saddle point's enthalpy over the separate reactants at 298 K, in kJ/mol", "methods_and_checks": ["Single points, in Gaussian bases, on PBE0-D3(BJ) structures, with shared vibrational and spin–orbit terms. CCSD(T) is in a triple-zeta basis, with MP2's correction to quadruple zeta. A member may never have been made. The check that follows covers only the members that are marked as within it. A check on 9 measured activation energies (of β-hydride elimination from alkyls of B, Al and Ga, and of the decay of SiH4, Si2H6 and GeH4) missed its marks, as only 5 gave a saddle in PBE0. With ωB97M-V added for such saddles, 9 of the same cases give one, and ωB97M-V is off by a mean of 10 kJ/mol (6.3%), and most on Si2H6, whose saddle lies under its products. Its changes between like molecules are 83% off, and too few are clear for a verdict. Any complex of the two reactants isn't calculated here. Where a Lewis acid meets a base such as NH3 or H2O, the barrier from their complex can be higher by 100 kJ/mol or more."], "members": [{"member": "Sc(OiPr)3", "note": "The saddle lies below the separate reactants, which first bind to each other. In enthalpy the saddle lies below the separate products, so parting those takes more than this barrier.", "ωB97M-V": -30.5, "PBE0-D3(BJ)": -36.8, "r²SCAN-D4": -34.9, "ωB97M(2)": -29.4, "CCSD(T)": -36.0}, {"member": "Y(OiPr)3", "note": "The saddle lies below the separate reactants, which first bind to each other. In enthalpy the saddle lies below the separate products, so parting those takes more than this barrier.", "ωB97M-V": -30.2, "PBE0-D3(BJ)": -36.2, "r²SCAN-D4": -36.0, "ωB97M(2)": -28.5, "CCSD(T)": -32.5}, {"member": "La(OiPr)3", "note": "The saddle lies below the separate reactants, which first bind to each other. In enthalpy the saddle lies below the separate products, so parting those takes more than this barrier.", "ωB97M-V": -7.0, "PBE0-D3(BJ)": -9.5, "r²SCAN-D4": -5.3, "ωB97M(2)": -6.3, "CCSD(T)": -9.4}, {"member": "B(OiPr)3", "ωB97M-V": 106.8, "PBE0-D3(BJ)": 97.3, "r²SCAN-D4": 98.4, "ωB97M(2)": 110.7, "CCSD(T)": 110.8}, {"member": "Al(OiPr)3", "note": "The saddle lies below the separate reactants, which first bind to each other. In enthalpy the saddle lies below the separate products, so parting those takes more than this barrier.", "ωB97M-V": -32.9, "PBE0-D3(BJ)": -43.0, "r²SCAN-D4": -43.4, "ωB97M(2)": -29.1, "CCSD(T)": -30.6}, {"member": "In(OiPr)3", "note": "The saddle lies below the separate reactants, which first bind to each other. In enthalpy the saddle lies below the separate products, so parting those takes more than this barrier.", "ωB97M-V": -37.3, "PBE0-D3(BJ)": -42.6, "r²SCAN-D4": -42.2, "ωB97M(2)": -33.1, "CCSD(T)": -34.6}, {"member": "P(OiPr)3", "ωB97M-V": 209.6, "PBE0-D3(BJ)": 200.5, "r²SCAN-D4": 197.6, "ωB97M(2)": 213.7, "CCSD(T)": 215.2}, {"member": "As(OiPr)3", "ωB97M-V": 103.9, "PBE0-D3(BJ)": 89.6, "r²SCAN-D4": 87.3, "ωB97M(2)": 107.2, "CCSD(T)": 107.6}, {"member": "Sb(OiPr)3", "ωB97M-V": 59.3, "PBE0-D3(BJ)": 45.5, "r²SCAN-D4": 44.2, "ωB97M(2)": 61.9, "CCSD(T)": 60.8}, {"member": "Bi(OiPr)3", "ωB97M-V": 47.9, "PBE0-D3(BJ)": 34.0, "r²SCAN-D4": 32.2, "ωB97M(2)": 50.3, "CCSD(T)": 49.0}], "agreement": {"margin": 4.0, "all methods": {"on_each_member's_sign": {"agree": 10, "disagree": 0}, "on_each_pair's_order": {"agree": 38, "disagree": 1, "too_close_to_tell": 6}}, "PBE0-D3(BJ) against ωB97M-V": {"on_each_member's_sign": {"agree": 10, "disagree": 0}, "on_each_pair's_order": {"agree": 40, "disagree": 0, "too_close_to_tell": 5}, "mean_difference": -9.08, "mean_absolute_difference_as_percent_of_the_mean_size": 13.6, "mean_absolute_difference_in_changes_between_members_as_percent_of_their_mean_size": 5.2}, "r²SCAN-D4 against ωB97M-V": {"on_each_member's_sign": {"agree": 10, "disagree": 0}, "on_each_pair's_order": {"agree": 40, "disagree": 0, "too_close_to_tell": 5}, "mean_difference": -9.17, "mean_absolute_difference_as_percent_of_the_mean_size": 14.3, "mean_absolute_difference_in_changes_between_members_as_percent_of_their_mean_size": 7.5}, "ωB97M(2) against ωB97M-V": {"on_each_member's_sign": {"agree": 10, "disagree": 0}, "on_each_pair's_order": {"agree": 39, "disagree": 0, "too_close_to_tell": 6}, "mean_difference": 2.78, "mean_absolute_difference_as_percent_of_the_mean_size": 4.2, "mean_absolute_difference_in_changes_between_members_as_percent_of_their_mean_size": 1.6}, "CCSD(T) against ωB97M-V": {"on_each_member's_sign": {"agree": 10, "disagree": 0}, "on_each_pair's_order": {"agree": 38, "disagree": 0, "too_close_to_tell": 7}, "mean_difference": 1.07, "mean_absolute_difference_as_percent_of_the_mean_size": 4.7, "mean_absolute_difference_in_changes_between_members_as_percent_of_their_mean_size": 4.3}}}]}